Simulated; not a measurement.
{"formula": "HgTi2Br6", "space_group": "C2/m", "property": "band gap", "method": {"name": "HSE06, without phonons or spin–orbit coupling, but for the values that name the coupling", "program": "dft", "known_error": "In our tests on 44 magnetic insulators of 3d metals, HSE06 missed the measured gap, mostly an edge of absorption, by 0.7 eV on average, and was usually too wide."}, "notes": ["The least direct gap is taken within one spin.", "HSE06 can hold up moments and open a false gap in a compound that is really a metal, as many with one d electron or a mixed valence are.", "That is with the moments along c, and is only an estimate, since a magnet's band edges may be other states in the two methods.", "Coordinates of k are in the reciprocal axes of the conventional cell.", "The remaining notes are on the crystal's structure and ground state.", "r²SCAN+U+rVV10 can choose the wrong magnetic order, or give one to a crystal that really has none.", "A U can give moments to a compound with one d electron that really has none, as it does the metal SrVO₃, and VO₂, whose ions really pair.", "With a U, an order of the d orbitals can distort a crystal far more than it really does."], "caution": "The crystal's structure or ground state is in some doubt; see the notes after the results.", "values": {"band_gap_eV": 1.89, "gap_type": "indirect", "valence_top_at": "zone-boundary point k = (0, 0, 0.5)", "conduction_bottom_at": "zone-boundary point k = (0.5, 0.5, −0.5)", "least_direct_gap_eV": 1.97, "least_direct_gap_at": "zone-boundary point k = (0, 1, 0)", "band_gap_with_spin_orbit_eV": 1.89, "sizes_of_the_largest_moments_within_atomic_spheres_μB": {"Ti": 0.87}}, "structure": {"cell": {"a": 6.473, "b": 11.543, "c": 8.537, "beta": 92.31}, "sites": [["Hg", "2a", 0, 0, 0], ["Ti", "4h", 0, 0.3375, 0.5], ["Br", "4i", 0.3617, 0, 0.6764], ["Br", "8j", 0.1737, 0.1775, 0.3248]], "relaxed_in": "r²SCAN+U+rVV10 (U = 1.4 eV on Ti)", "starting_structure": "a calculated one from the Alexandria database"}, "ground_state": {"method": "r²SCAN+U+rVV10", "program": "dft", "energy_above_hull_meV_per_atom": 83, "band_gap_eV": 1.34, "band_gap_with_spin_orbit_eV": 1.34, "magnetic_order": "ferromagnetic", "kind_of_order_is_decided_in_this_method": false}, "notes_on_the_results": {"notes": ["Both edges belong to the majority spin.", "Spin–orbit coupling doesn't change the gap in r²SCAN+U+rVV10 on this structure, and so is taken not to change HSE06's.", "The remaining notes are on the crystal's structure and ground state.", "The crystal's relaxation began in space group P-31m with 9 atoms in the primitive cell, and didn't keep that symmetry.", "The crystal's strongest bonds, judged by their lengths, formed layers before its relaxation, and now form a three-dimensional network.", "The magnetic order is undecided, since the lowest states are too close to rank with confidence.", "The gap depends on the order: in r²SCAN+U+rVV10 and on the same k-points, another state, with opposed spins and no net moment, has a gap that is 0.07 eV wider."]}, "run_times": {"this_property": ["HSE06 single point with band energies (9 atoms, 24 k-points, bands at 2 k-points, spin-polarised): 49 s on 16 vCPUs (Intel Xeon)."]}}